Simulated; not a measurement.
{"formula": "Y2AgHg", "space_group": "Fm-3m", "property": "optical response and colour of a metal", "method": {"name": "r²SCAN", "program": "dft", "known_error": "In our tests on 21 metals, its reflectance near 633 nm missed the measured one by 4 percentage points in the median, but by 19 to 28 in copper, TiN and AuAl₂, and in an earlier test by 38 in VN."}, "notes": ["The spectrum is that of independent particles, without local fields or spin–orbit coupling. The free electrons' damping isn't calculated, but taken as 0.1 eV. The transitions between bands are smeared by 0.1 eV, and their lifetimes, which would smooth peaks and dips, are left out.", "A reflectance is a flat surface's at normal incidence, and the colour is that of its mirror reflection in daylight. They and ε are means over polarisations. The film is free-standing and has that mean ε, and the sunlight is AM1.5G. The sphere is far smaller than the wavelength, and a value for a range is a mean over photon energy. The dip is the lowest clear local minimum from 390 to 750 nm, and its place is only rough.", "r²SCAN puts the filled d bands of Ag too high, so any transitions from them begin too low, in a true metal by some tenths of an eV.", "The lowest plasmon is taken as the first energy at which ε₁ rises through zero with an ε₂ under 2, or under 5 if that zero is sharp. The strongest peak of energy loss can lie far higher."], "structure": {"cell": {"a": 7.329}, "sites": [["Y", "8c", 0.25, 0.25, 0.25], ["Ag", "4a", 0, 0, 0], ["Hg", "4b", 0.5, 0.5, 0.5]], "relaxed_in": "r²SCAN", "starting_structure": "a calculated one from the Materials Project"}, "values": {"unscreened_plasma_energy_of_free_electrons_eV": 4.34, "lowest_plasmon_eV": 4.95, "interband_onset_eV": null, "width_of_clear_window_above_plasmon_eV": 0.0, "reflectance_percent": {"450 nm": 37, "550 nm": 42, "633 nm": 44, "650 nm": 44}, "permittivity_at_633_nm": {"ε1": 0.08, "ε2": 11}, "dip_in_reflectance": {"wavelength_nm": 420, "reflectance_percent": 37}, "interband_ε2": {"0.5 eV": 58, "0.75 eV": 28, "1 eV": 14, "1.25 eV": 13, "1.5 eV": 14, "2 eV": 11, "3 eV": 9.3, "5 eV": 4.3}, "colour_CIELAB": {"L*": 71, "a*": 0, "b*": 6, "C*": 6}, "sunlight_absorbed_by_an_opaque_piece_percent": 47, "daylight_through_a_10_nm_film_percent": 39, "absorption_of_a_small_sphere_in_water_um2_per_um3": {"400 to 700 nm": 21, "700 to 1350 nm": 9.7}, "mean_interband_ε2_from_800_to_2500_nm": 22}, "ground_state": {"method": "r²SCAN", "program": "dft", "energy_above_hull_meV_per_atom": 0, "magnetic_order": "none"}, "notes_on_the_results": {"notes": ["The mean ε₁ first rises through zero at 1.94 eV, but with an ε₂ of 11 that is too damped to count as a plasmon. The lowest zero that is sharp, or has little loss, is the plasmon at 4.95 eV.", "Up to 8 eV, the mean ε₂ of the transitions between bands has local peaks of 12 at 3.4 eV and 7.2 at 5.5 eV. It is already over 1 at 0.3 eV, the lowest energy that is looked at, so no onset is given. It is over 1 at the plasmon, so no clear window, in which it would stay under 1, opens there.", "Between 0.5 and 5 eV, a small sphere of it in water absorbs with its most prominent peak at 4.79 eV, where its cross-section for each volume is 98 μm² per μm³ and ε is −1.6 + 4.4i. The sphere's plasmon needs ε₁ near −3.5 and a small ε₂."]}, "run_times": {"this_property": ["r²SCAN single point with independent-particle optics (4 atoms, 9×9×9 k-mesh, 69 bands, k·p interpolation between the k-points): 29 s on 4 vCPUs (Intel Xeon)."]}}